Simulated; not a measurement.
{"formula": "TaV6W5", "space_group": "Immm", "property": "Bader charges", "method": {"name": "r²SCAN, with Bader's analysis of the density", "program": "our DFT code", "known_error": "In our tests on over 100 crystals, our DFT code's and VASP's mean charges of an element differed by 0.01 e in the median, and by about 0.3 e at most, in perchlorates, where our DFT code's match a calculation with all the electrons."}, "notes": ["Sites are numbered by element in the order of the structure's list, and are given only where an element's atoms differ by 0.05 e or more.", "A Bader charge is not an oxidation state: in a salt it's usually smaller, and in an alloy it also counts how the atoms share the space.", "Our own script averages the atoms' charges, and gives any maximum of the density on a bond between two like atoms of a non-metal or metalloid to those atoms.", "Electrons between the atoms, as in an electride, count as an atom's unless the density has a maximum there.", "The values leave out spin–orbit coupling."], "values": {"mean_charges_e": {"Ta": 0.15, "V": 0.67, "W": -0.83}, "charges_of_unlike_sites_e": {"V1": 0.63, "V2": 0.69, "W1": -0.88, "W2": -0.74, "W3": -0.9}, "mean_basin_volumes_Å3": {"Ta": 16.6, "V": 10.5, "W": 19.2}}, "structure": {"cell": {"a": 4.351, "b": 6.161, "c": 13.078}, "sites": [["Ta", "2a", 0, 0, 0], ["V", "4h", 0, 0.2448, 0.5], ["V", "8l", 0, 0.2525, 0.1687], ["W", "2d", 0.5, 0, 0.5], ["W", "4i", 0, 0, 0.3328], ["W", "4j", 0.5, 0, 0.1656]], "relaxed_in": "r²SCAN", "starting_structure": "a calculated one from the Alexandria database"}, "ground_state": {"method": "r²SCAN", "program": "our DFT code", "energy_above_hull_meV_per_atom": 54, "magnetic_order": "none"}, "run_times": {"this_property": ["Our DFT code, r²SCAN single point with Bader charges (12 atoms, 480 k-points): 43 s on 4 vCPUs (AMD EPYC)."]}}